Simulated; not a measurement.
{"film": "hydrogenated amorphous silicon carbonitride (SiCN:H) with 39% H", "guest": "Ta", "charge": "+1", "method": "Plane-wave PAW DFT in our DFT code, at Γ, in fixed periodic cells with one added atom of the guest. Many starts were proposed by a learned potential, and r²SCAN found every structure here, with a cutoff of 330 eV, coarse grids and a held total spin. Energies are single points at those structures, with a free spin and the program's search for lower electronic states, in r²SCAN, r²SCAN+rVV10 and PBEsol at 570 eV, and in HSE06 and DD-PBE0 at 510 eV. (The cutoffs are smooth, and the program's warnings quote their upper ends, 10% higher.) Another method may prefer another site, spin or path than r²SCAN's. DD-PBE0 is PBE0 with 1/ε∞ of exact exchange, here 0.3. A full shell with a wide gap was tested for a magnetic state only in r²SCAN. There is no spin–orbit coupling, and no thermal or zero-point term. A cell's highest filled and lowest empty Kohn–Sham levels are given where they lie at the guest, shifted for its images, which can put them outside the gap.", "cells": "The film is modelled by 5 periodic cells, with no surface, which were chosen from 12 for a low energy and a wide gap. Each was built from chosen groups, with no dangling bond, by Wooten, Winer and Weaire's bond switching on our own rough springs, at a chosen 1.9 g/cm³, so its chemistry is assumed, and a deposited film has more defects. The learned potential PET-MAD-S 1.6 then relaxed each, with or without a brief anneal, and kept whichever of 50 or more local disturbances lowered it, and r²SCAN+rVV10 relaxed it to zero stress. This record uses 4 of them.", "check_against_measurements": "This film and charge haven't been checked. In the method's main check, which it missed, singly charged ions' barriers in SiO₂ and As₂Se₃ were about a quarter too low. Six looser comparisons were from 56% too low to 31% too high, and four disputed or doubtful measurements were missed by factors of 2 to 9.", "known_errors": "Cells' barriers scatter by a median 21% of their mean. A missed chain leaves a barrier too high, and a missed site too low. Searched twice as hard from another seed, 11 barriers under 2.8 eV moved by a mean of 7% (37% at worst). Higher ones are usually too high: 11 moved by a mean of 12% (39% at worst), mostly downwards. The RPA, at r²SCAN's structures, differed from 113 full shells' barriers by a mean of 4%, and VASP's r²SCAN from 14 barriers by 1%. In cells four times as large, 9 barriers at charge +1 moved by a mean of 1.4%, and 3 other saddles weren't found again. Real films have rarer and deeper traps, and other defects, than a few small cells do.", "film_alone": {"atoms_in_a_cell": {"Si": 36, "N": 22, "C": 28, "H": 54}, "density_g_per_cm3": 1.89, "r²SCAN_permittivity_at_Γ_as_a_median_of_three_cells": {"static": 4.92, "optical": 3.31}, "gap_at_Γ_eV": {"r²SCAN": 4.04, "r²SCAN+rVV10": 3.95, "PBEsol": 3.52, "HSE06": 4.76, "DD-PBE0": 5.89}}, "definitions": "A cell's barrier is the highest top on the lowest chain of hops found that takes the guest from its lowest site to a site at least 10 Å away, and counts from the lowest site. The search, in r²SCAN, pulled the guest from the low sites in many directions, ran elastic bands between some of them, converged the saddles that mattered, and relaxed to both sides of each. The other methods were run only at the first site and r²SCAN's one or two highest tops, so they can miss their own highest. It's that atom's own barrier, with no field and no other defect. The charge is the whole cell's, and the barrier has no correction for its images. The film's strain energy is that of its atoms as they stand, with the guest taken away, over the untouched film. Its lasting change compares the last site with the first, each emptied and relaxed. Two of the film's atoms count as bonded up to 0.33 Å over their covalent radii's sum, unless both are Si, Ge, B or P and they share two or more N, O or C neighbours. A bond is listed as broken or made only if their distance also changes by over 0.5 Å, and a metal's contacts with metals, Si or Ge aren't listed.", "this_charge's_mean_energy_over_the_stablest_at_mid-gap_eV": {"r²SCAN": 0.06, "HSE06": 0.0}, "mean_barrier_eV": {"r²SCAN": 5.53, "r²SCAN+rVV10": 5.56, "PBEsol": 5.13, "HSE06": 5.46, "DD-PBE0": 5.53}, "methods_spread_percent_of_r²SCAN's": 8, "methods_agree_on_the_cells'_order": true, "rates": {"about": "log₁₀ of the rate a second of such a move, from each method's mean barrier, with an assumed prefactor of 10¹³ a second, no field, and the film and the charge unchanged. An error of 0.2 eV is 1.5 powers of ten at 400 °C.", "100 °C": {"r²SCAN": -61.7, "r²SCAN+rVV10": -62.1, "PBEsol": -56.3, "HSE06": -60.7, "DD-PBE0": -61.7, "r²SCAN's_slowest_and_fastest_cells": [-81.6, -49.4]}, "400 °C": {"r²SCAN": -28.4, "r²SCAN+rVV10": -28.6, "PBEsol": -25.4, "HSE06": -27.9, "DD-PBE0": -28.4, "r²SCAN's_slowest_and_fastest_cells": [-39.4, -21.6]}}, "by_cell": {"cell 1": {"search": "397 pulls (161 of them drawing together atoms of the film that had lost a bond) and 19 bands met 294 sites and 24 converged saddles, in 26,872 force calls, of which the last 8,419 gained little or nothing.", "barrier_eV": {"r²SCAN": 4.62, "r²SCAN+rVV10": 4.69, "PBEsol": 4.14, "HSE06": 4.46, "DD-PBE0": 4.55}, "r²SCAN": {"lowest_site": {"film's_bonds_changed": {"broken": {"N–H": 1, "C–H": 1}}, "neighbours_Å": "H 1.76, H 1.77, N 1.98, C 2.03, N 2.22", "guest's_Bader_charge_e": 2.3, "cell's_moment_μB": 0, "lowest_empty_level": {"over_the_film's_valence_edge_eV": 1.95, "share_on_the_guest": 0.46}, "film's_strain_energy_eV": 10.16, "atoms_within_3.6_Å_of_the_guest_xyz": "H -0.69 -1.54 0.48; H -0.50 1.67 0.26; N 1.44 -0.29 1.33; C -0.05 0.17 -2.02; N -2.20 0.12 -0.29; H -0.44 1.05 2.25; H -2.58 -0.80 -0.44; Si -1.91 0.97 -1.82; C -1.36 0.54 2.55; H -1.14 -0.51 2.76; Si -2.75 0.70 1.30; H 2.06 -1.93 -1.40; Si 2.81 0.80 1.18; H 1.76 2.62 0.36; N 2.50 2.03 -0.02; Si 1.44 -1.38 2.78; Si -0.98 -1.32 -3.02; H 0.33 -2.33 2.58; Si 0.87 1.25 -3.24"}, "highest_top": {"distance_from_the_lowest_site_Å": 8.8, "film's_bonds_changed_since_then": {"broken": {"Si–H": 1, "C–H": 1}, "made": {"N–H": 1, "C–H": 1}}, "neighbours_Å": "H 1.76, H 1.77, H 1.81, H 1.81, C 2.11", "guest's_Bader_charge_e": 1.71, "cell's_moment_μB": 0, "highest_filled_level": {"over_the_film's_valence_edge_eV": 0.22, "share_on_the_guest": 0.32}, "film's_strain_energy_eV": 11.29, "atoms_within_3.6_Å_of_the_guest_xyz": "H 0.90 0.96 1.18; H 1.68 0.26 -0.49; H -0.72 -0.26 1.63; H -0.42 -1.64 0.64; C -1.02 0.89 -1.62; H -2.17 -1.03 0.45; H -0.73 0.25 -2.47; H -0.67 1.91 -1.76; Si -1.89 1.12 1.74; Si -0.10 -2.91 -0.47; Si -2.77 0.79 -1.07; H 0.50 2.94 0.91; C -3.06 -0.82 -0.18; H 0.84 -2.47 2.28; C -2.95 1.97 0.37"}, "hops": [{"top_eV": 1.98, "neighbours_at_the_top_Å": "H 1.76, N 1.98, H 2.07, C 2.18, N 2.21, H 2.53", "next_site_eV": 0.73, "neighbours_there_Å": "H 1.73, N 2.04, C 2.05, N 2.17, H 2.25, H 2.58", "guest_moves_Å": 0.4, "film's_largest_move_Å": 4.0, "lesser_sites_passed": 1}, {"top_eV": 2.48, "top_is": "the highest point of a pull or a band, as no saddle converged", "neighbours_at_the_top_Å": "H 1.74, H 1.96, N 2.01, N 2.16, H 2.25, C 2.35, Si 2.54", "next_site_eV": 0.75, "neighbours_there_Å": "H 1.73, N 2.01, H 2.04, C 2.15, N 2.21, H 2.36, N 2.92, Si 3.03", "guest_moves_Å": 0.3, "film's_largest_move_Å": 2.0}, {"top_eV": 2.39, "neighbours_at_the_top_Å": "H 1.84, H 1.86, C 2.12, N 2.31, N 2.45, H 2.52, Si 2.88", "next_site_eV": 1.12, "neighbours_there_Å": "H 1.75, C 2.25, N 2.32, N 2.45, N 2.49, Si 2.51, N 2.62", "guest_moves_Å": 0.9, "film's_largest_move_Å": 1.9}, {"top_eV": 3.79, "top_is": "the highest point of a pull or a band, as no saddle converged", "neighbours_at_the_top_Å": "H 1.75, H 2.10, N 2.42, N 2.44, N 2.52, Si 2.57, N 2.76", "next_site_eV": 1.52, "neighbours_there_Å": "H 1.71, H 1.77, H 1.94, C 2.14, N 2.27, N 2.81", "guest_moves_Å": 2.1, "film's_largest_move_Å": 2.1}, {"top_eV": 3.92, "top_is": "the highest point of a pull or a band, as no saddle converged", "neighbours_at_the_top_Å": "H 1.73, H 1.75, H 1.78, H 1.88, N 2.18, H 2.41", "next_site_eV": 1.43, "neighbours_there_Å": "H 1.75, H 1.77, H 1.82, C 2.14, N 2.15", "guest_moves_Å": 3.4, "film's_largest_move_Å": 2.7, "lesser_sites_passed": 3}, {"top_eV": 4.62, "neighbours_at_the_top_Å": "H 1.76, H 1.77, H 1.81, H 1.81, C 2.11", "next_site_eV": 3.69, "neighbours_there_Å": "H 1.74, H 1.76, H 1.80, C 2.17, N 2.24", "guest_moves_Å": 4.3, "film's_largest_move_Å": 6.1, "lesser_sites_passed": 4}], "film's_bonds_changed_at_the_end": {"broken": {"Si–H": 2, "C–H": 1}, "made": {"N–H": 1, "C–H": 1}}, "lasting_change_in_the_film_eV": 1.98}}, "cell 2": {"search": "12 paths that a learned potential proposed, 322 pulls (124 of them drawing together atoms of the film that had lost a bond) and 13 bands met 244 sites and 52 converged saddles, in 20,023 force calls, of which the last 7,656 gained little or nothing.", "barrier_eV": {"r²SCAN": 5.19, "r²SCAN+rVV10": 5.22, "PBEsol": 4.7, "HSE06": 5.16, "DD-PBE0": 5.25}, "r²SCAN": {"lowest_site": {"film's_bonds_changed": {"broken": {"Si–N": 2, "Si–C": 2, "C–H": 1}, "made": {"Si–C": 1, "Si–H": 1, "Si–N": 1}}, "neighbours_Å": "N 1.99, N 2.01, C 2.18, C 2.19, N 2.33, Si 2.44", "guest's_Bader_charge_e": 2.17, "cell's_moment_μB": 0, "highest_filled_level": {"over_the_film's_valence_edge_eV": 0.41, "share_on_the_guest": 0.21}, "lowest_empty_level": {"over_the_film's_valence_edge_eV": 2.36, "share_on_the_guest": 0.41}, "film's_strain_energy_eV": 8.83, "atoms_within_3.6_Å_of_the_guest_xyz": "N -1.73 0.11 0.97; N 0.10 1.98 -0.33; C -0.64 -1.65 -1.28; C 0.92 -1.02 1.70; N 2.29 -0.23 -0.38; Si 0.09 -0.30 -2.42; Si 2.30 -1.66 0.70; H 2.60 -0.41 -1.33; Si 0.10 2.34 -2.00; Si -1.53 0.10 2.69; Si 1.38 0.44 2.76; Si 0.63 2.97 0.97; Si -0.01 -3.18 -0.35; C -1.08 1.17 -2.83; Si -3.25 0.07 0.15; Si 2.98 1.32 0.17; C 2.04 1.88 1.72; N 1.73 -3.00 -0.26; Si -0.02 -2.29 2.73; Si -2.15 -1.80 -2.23"}, "highest_top": {"distance_from_the_lowest_site_Å": 1.5, "film's_bonds_changed_since_then": {"broken": {"Si–C": 1, "Si–H": 1}, "made": {"Si–N": 1, "C–H": 1}}, "neighbours_Å": "N 1.90, N 2.00, Si 2.22, C 2.25, Si 2.57, C 2.69", "guest's_Bader_charge_e": 1.49, "cell's_moment_μB": 0, "highest_filled_level": {"over_the_film's_valence_edge_eV": 1.28, "share_on_the_guest": 0.24}, "lowest_empty_level": {"over_the_film's_valence_edge_eV": 2.66, "share_on_the_guest": 0.37}, "film's_strain_energy_eV": 10.1, "atoms_within_3.6_Å_of_the_guest_xyz": "N 0.98 1.60 0.27; N -0.82 -0.48 1.76; Si 1.77 -1.34 -0.04; C -0.28 0.89 -2.04; Si -2.00 0.51 -1.53; Si 1.17 1.81 -1.47; Si -2.38 -0.54 1.02; C -2.25 -1.27 -0.73; C 0.49 -2.70 -0.37; Si -1.04 -2.43 -1.41; C -2.85 1.12 0.11; Si 1.72 2.29 1.66; H -2.55 2.06 0.56; H 1.07 -3.01 -1.27; H 2.45 1.35 -2.05; Si -0.50 -0.65 3.44"}, "hops": [{"top_eV": 5.19, "neighbours_at_the_top_Å": "N 1.90, N 2.00, Si 2.22, C 2.25, Si 2.57, C 2.69", "next_site_eV": 3.62, "neighbours_there_Å": "N 1.91, N 2.07, C 2.25, Si 2.38, Si 2.47, C 2.58", "guest_moves_Å": 2.0, "film's_largest_move_Å": 2.4, "lesser_sites_passed": 3}, {"top_eV": 4.58, "neighbours_at_the_top_Å": "N 2.07, C 2.22, H 2.31, C 2.35, N 2.44, Si 2.46, Si 2.56, Si 2.72", "next_site_eV": 2.68, "neighbours_there_Å": "C 2.11, N 2.27, N 2.34, Si 2.38, H 2.40", "guest_moves_Å": 1.5, "film's_largest_move_Å": 1.6, "lesser_sites_passed": 1}, {"top_eV": 4.68, "neighbours_at_the_top_Å": "H 1.90, H 2.07, C 2.15, N 2.23, Si 2.55", "next_site_eV": 2.43, "neighbours_there_Å": "H 1.68, H 1.74, N 2.02, C 2.18, C 2.24", "guest_moves_Å": 3.9, "film's_largest_move_Å": 2.7, "lesser_sites_passed": 7}, {"top_eV": 4.18, "top_is": "the highest point of a pull or a band, as no saddle converged", "neighbours_at_the_top_Å": "H 1.68, H 1.72, N 1.97, H 2.14, C 2.21, H 2.40", "next_site_eV": 2.38, "neighbours_there_Å": "H 1.73, H 1.74, N 1.91, H 2.25, C 2.31, H 2.46, N 2.49", "guest_moves_Å": 0.9, "film's_largest_move_Å": 2.3}, {"top_eV": 4.42, "top_is": "the highest point of a pull or a band, as no saddle converged", "neighbours_at_the_top_Å": "H 1.72, H 1.85, N 1.97, H 2.09, H 2.27, H 2.33, N 2.35, Si 2.65", "next_site_eV": 1.08, "neighbours_there_Å": "H 1.76, H 1.79, N 1.94, C 2.04, N 2.20, H 2.58", "guest_moves_Å": 2.8, "film's_largest_move_Å": 5.0, "lesser_sites_passed": 2}, {"top_eV": 4.73, "top_is": "the highest point of a pull or a band, as no saddle converged", "neighbours_at_the_top_Å": "H 1.72, H 1.73, N 2.06, C 2.06, N 2.43", "next_site_eV": 3.02, "neighbours_there_Å": "H 1.75, H 1.76, C 1.90, H 2.10, H 2.22, N 2.30, N 2.45", "guest_moves_Å": 2.5, "film's_largest_move_Å": 2.8}], "film's_bonds_changed_at_the_end": {"broken": {"Si–C": 1, "Si–H": 1, "Si–N": 1, "N–H": 1, "C–H": 3}, "made": {"Si–N": 2, "Si–C": 2, "N–H": 1, "C–H": 2}}, "lasting_change_in_the_film_eV": -0.04}}, "cell 3": {"search": "347 pulls (95 of them drawing together atoms of the film that had lost a bond) and 11 bands met 282 sites and 11 converged saddles, in 21,148 force calls, of which the last 8,962 gained little or nothing.", "barrier_eV": {"r²SCAN": 5.31, "r²SCAN+rVV10": 5.36, "PBEsol": 5.63, "HSE06": 5.47, "DD-PBE0": 5.52}, "r²SCAN": {"lowest_site": {"film's_bonds_changed": {"broken": {"Si–H": 1, "N–H": 1, "C–H": 2}, "made": {"Si–N": 1, "H–H": 1}}, "neighbours_Å": "H 1.76, H 1.77, H 1.91, N 2.04, C 2.16, C 2.24, N 2.59, N 2.65", "guest's_Bader_charge_e": 2.24, "cell's_moment_μB": 0, "lowest_empty_level": {"over_the_film's_valence_edge_eV": 2.8, "share_on_the_guest": 0.41}, "film's_strain_energy_eV": 10.79, "atoms_within_3.6_Å_of_the_guest_xyz": "H 0.61 1.42 0.85; H 1.31 -0.49 1.08; H 1.89 0.20 0.10; H 1.74 0.66 -0.59; N 0.70 -1.52 -1.16; C -0.29 1.43 -1.59; C -1.19 -0.02 1.90; N -2.53 0.21 -0.52; N -1.40 -2.23 0.25; Si -2.48 0.98 1.15; H -0.70 -0.91 -2.69; Si 0.07 -2.93 -0.44; Si -1.33 -1.81 1.97; Si -2.14 1.18 -1.94; H 1.21 0.89 2.76; Si -1.01 3.00 -0.79; Si -2.89 -1.51 -0.58; Si 1.08 1.35 -2.87; C -1.78 2.72 0.90; Si 2.20 -1.69 -2.00; H 1.90 2.89 0.67; H -1.10 2.88 1.74"}, "highest_top": {"distance_from_the_lowest_site_Å": 6.5, "film's_bonds_changed_since_then": {"broken": {"Si–H": 1, "Si–N": 1, "C–H": 1, "H–H": 1}, "made": {"Si–H": 2, "N–H": 1, "C–H": 2}}, "neighbours_Å": "H 1.80, H 1.82, H 1.84, H 2.14, C 2.22, N 2.30", "guest's_Bader_charge_e": 1.6, "cell's_moment_μB": 0, "lowest_empty_level": {"over_the_film's_valence_edge_eV": 1.82, "share_on_the_guest": 0.44}, "film's_strain_energy_eV": 9.65, "atoms_within_3.6_Å_of_the_guest_xyz": "H -0.06 -1.60 -0.82; H -1.17 0.09 -1.39; H -0.37 1.61 -0.80; H -1.85 -0.96 0.50; C 1.69 0.92 -1.10; N 0.35 1.66 1.55; Si -2.47 0.29 -0.29; Si -1.09 2.19 0.57; H 2.39 0.14 -0.78; H 1.49 -2.27 0.43; Si 1.80 2.03 0.48; H 0.96 -1.90 2.12; N -2.72 1.67 0.78; H 0.14 -0.99 -3.19; C 1.51 -2.60 1.48; N 3.17 1.23 1.09; H -0.65 1.16 -3.33"}, "hops": [{"top_eV": 3.51, "top_is": "the highest point of a pull or a band, as no saddle converged", "neighbours_at_the_top_Å": "H 1.72, H 1.86, N 1.92, H 2.20, Si 2.65, Si 2.65", "next_site_eV": 0.04, "neighbours_there_Å": "H 1.73, H 1.76, H 1.82, N 1.94, C 2.13", "guest_moves_Å": 5.3, "film's_largest_move_Å": 2.4, "lesser_sites_passed": 11}, {"top_eV": 5.31, "top_is": "the highest point of a pull or a band, as no saddle converged", "neighbours_at_the_top_Å": "H 1.80, H 1.82, H 1.84, H 2.14, C 2.22, N 2.30", "next_site_eV": 0.2, "neighbours_there_Å": "H 1.76, H 1.76, H 1.80, N 1.93, C 2.17", "guest_moves_Å": 0.4, "film's_largest_move_Å": 2.7, "lesser_sites_passed": 2}, {"top_eV": 4.58, "top_is": "the highest point of a pull or a band, as no saddle converged", "neighbours_at_the_top_Å": "H 1.79, N 1.94, H 2.05, H 2.27, H 2.54, Si 2.55", "next_site_eV": 1.08, "neighbours_there_Å": "H 1.72, H 1.76, N 2.03, N 2.33, C 2.33", "guest_moves_Å": 1.9, "film's_largest_move_Å": 3.5, "lesser_sites_passed": 1}, {"top_eV": 3.53, "top_is": "the highest point of a pull or a band, as no saddle converged", "neighbours_at_the_top_Å": "H 1.72, H 1.78, C 2.11, N 2.21, N 2.69, Si 3.00", "next_site_eV": 0.03, "neighbours_there_Å": "H 1.73, H 1.74, H 1.76, N 1.98, C 2.13", "guest_moves_Å": 1.7, "film's_largest_move_Å": 3.0}, {"top_eV": 5.3, "top_is": "the highest point of a pull or a band, as no saddle converged", "neighbours_at_the_top_Å": "H 1.73, H 1.75, H 1.92, H 1.98, H 2.31, H 2.44, H 2.58", "next_site_eV": 0.79, "neighbours_there_Å": "H 1.75, H 1.76, H 1.78, N 1.96, C 2.19", "guest_moves_Å": 0.9, "film's_largest_move_Å": 3.5, "lesser_sites_passed": 1}, {"top_eV": 3.47, "neighbours_at_the_top_Å": "H 1.74, H 1.76, H 1.83, H 1.84, C 1.92, H 2.22, N 2.26, N 2.60", "next_site_eV": 2.5, "neighbours_there_Å": "H 1.74, H 1.74, H 1.77, C 2.01, N 2.26, N 2.53", "guest_moves_Å": 4.0, "film's_largest_move_Å": 6.1, "lesser_sites_passed": 4}], "film's_bonds_changed_at_the_end": {"broken": {"N–H": 1, "C–H": 2, "H–H": 1}, "made": {"N–H": 1, "C–H": 3}}, "lasting_change_in_the_film_eV": 0.0}}, "cell 4": {"search": "13 paths that a learned potential proposed, 467 pulls (158 of them drawing together atoms of the film that had lost a bond) and 14 bands met 422 sites and 56 converged saddles, in 35,777 force calls, of which the last 7,830 gained little or nothing. It had gone on from a lower site that was found after it first ended.", "barrier_eV": {"r²SCAN": 7.0, "r²SCAN+rVV10": 6.98, "PBEsol": 6.07, "HSE06": 6.78, "DD-PBE0": 6.79}, "r²SCAN": {"lowest_site": {"film's_bonds_changed": {"broken": {"Si–C": 1, "Si–H": 1, "N–H": 1, "C–H": 2}, "made": {"Si–H": 2, "C–H": 1}}, "neighbours_Å": "H 1.76, N 1.94, C 2.09, C 2.21, C 2.71, C 2.99", "guest's_Bader_charge_e": 2.3, "cell's_moment_μB": 0, "lowest_empty_level": {"over_the_film's_valence_edge_eV": 0.98, "share_on_the_guest": 0.54}, "film's_strain_energy_eV": 7.88, "atoms_within_3.6_Å_of_the_guest_xyz": "H -0.75 -1.36 -0.83; N -0.28 1.74 -0.81; C -1.45 0.16 1.50; C 2.18 -0.22 0.34; C 0.99 -0.08 -2.52; H 0.32 -0.93 -2.64; Si -0.15 1.08 2.68; Si 2.35 1.69 0.60; C 0.89 2.33 1.65; Si 0.14 1.62 -2.52; Si 2.60 -0.50 -1.55; Si -0.28 3.08 0.38; H -2.92 1.33 -0.54; Si -2.70 1.61 0.89; H 2.27 2.31 -0.74; H 0.71 0.07 3.33"}, "highest_top": {"distance_from_the_lowest_site_Å": 8.7, "film's_bonds_changed_since_then": {"broken": {"Si–H": 2, "Si–C": 1}, "made": {"Si–N": 1, "C–H": 1}}, "neighbours_Å": "H 1.71, H 1.77, C 2.10, N 2.15, N 2.33, Si 2.58, C 2.89", "guest's_Bader_charge_e": 1.69, "cell's_moment_μB": 0.0, "guest's_Hirshfeld_moment_μB": 0.13, "highest_filled_level": {"over_the_film's_valence_edge_eV": 0.88, "share_on_the_guest": 0.3}, "lowest_empty_level": {"over_the_film's_valence_edge_eV": 1.94, "share_on_the_guest": 0.27}, "film's_strain_energy_eV": 9.09, "atoms_within_3.6_Å_of_the_guest_xyz": "H -1.21 -1.07 0.56; H 0.32 -1.55 0.79; C -1.24 1.15 1.23; N 0.08 -1.66 -1.37; H -2.17 -0.25 -0.57; N 2.25 -0.48 0.39; Si 1.92 -1.30 -1.14; Si 1.56 -0.70 2.07; H -0.23 -2.52 -0.92; Si 0.30 1.91 1.90; H -1.88 1.90 0.74; H 1.21 0.64 -2.47; C -2.29 -0.15 -1.67; H -1.77 0.78 2.10; H 0.48 2.04 -1.95; C 1.66 2.31 0.49; H -2.17 0.90 -1.95; Si -1.13 -1.32 -2.62; C 1.97 -0.14 -2.56; H -1.18 -2.05 2.29; Si 3.13 1.04 0.37; C 1.31 0.87 3.01; Si 1.27 3.06 -1.16"}, "hops": [{"top_eV": 2.33, "top_is": "the highest point of a pull or a band, as no saddle converged", "neighbours_at_the_top_Å": "N 1.90, H 2.02, C 2.07, C 2.32, C 2.42, Si 3.31", "next_site_eV": 0.0, "neighbours_there_Å": "H 1.77, N 1.98, C 2.04, H 2.08, C 2.15, C 2.98", "guest_moves_Å": 0.5, "film's_largest_move_Å": 2.2, "lesser_sites_passed": 3}, {"top_eV": 3.34, "top_is": "the highest point of a pull or a band, as no saddle converged", "neighbours_at_the_top_Å": "N 1.95, C 1.98, C 2.16, C 2.19, Si 2.57", "next_site_eV": 0.64, "neighbours_there_Å": "H 1.96, C 2.00, H 2.01, N 2.04, C 2.14, C 2.35", "guest_moves_Å": 1.4, "film's_largest_move_Å": 1.8, "lesser_sites_passed": 1}, {"top_eV": 6.79, "top_is": "the highest point of a pull or a band, as no saddle converged", "neighbours_at_the_top_Å": "H 1.88, H 1.88, C 1.90, N 2.01, C 2.36, C 2.46", "next_site_eV": 0.93, "neighbours_there_Å": "C 1.92, N 1.94, C 2.31, N 2.51, Si 2.60", "guest_moves_Å": 1.2, "film's_largest_move_Å": 2.8}, {"top_eV": 4.2, "neighbours_at_the_top_Å": "C 1.94, N 1.97, N 2.22, N 2.37, C 2.41", "next_site_eV": 1.69, "neighbours_there_Å": "N 1.95, C 2.07, C 2.10, Si 2.38, N 2.44", "guest_moves_Å": 0.7, "film's_largest_move_Å": 1.9, "lesser_sites_passed": 1}, {"top_eV": 5.96, "neighbours_at_the_top_Å": "H 1.75, C 1.93, H 1.94, H 2.23, Si 2.45", "next_site_eV": 2.84, "neighbours_there_Å": "H 1.76, H 1.90, C 2.06, C 2.13, C 2.82", "guest_moves_Å": 5.6, "film's_largest_move_Å": 3.0, "lesser_sites_passed": 3}, {"top_eV": 7.0, "top_is": "the highest point of a pull or a band, as no saddle converged", "neighbours_at_the_top_Å": "H 1.71, H 1.77, C 2.10, N 2.15, N 2.33, Si 2.58, C 2.89", "next_site_eV": 3.48, "neighbours_there_Å": "H 1.73, C 1.97, H 2.03, N 2.31, N 2.36, H 2.45, H 2.55, Si 2.58", "guest_moves_Å": 4.1, "film's_largest_move_Å": 3.5, "lesser_sites_passed": 2}], "film's_bonds_changed_at_the_end": {"broken": {"Si–H": 3, "Si–C": 2}, "made": {"Si–N": 1, "Si–H": 2, "C–H": 1}}, "lasting_change_in_the_film_eV": -0.69}}}, "doubts": ["Some of these results are doubtful; see the notes after them."], "notes_on_the_results": {"doubts": ["In cell 1 the guest leaves the film damaged, so a lower way probably exists, which may be a collective one.", "In the single step over the highest top in cell 2, one of the film's atoms moves 2.3 Å, and the guest only 0.5 Å. That may be what frees the guest, or a lower chain may avoid it.", "The highest top in cell 3 is the highest point of a pull or a band, as no saddle converged, so it's rough.", "The highest top in cell 4 is the highest point of a pull or a band, as no saddle converged, so it's rough.", "In cell 4 the guest leaves the film damaged, so a lower way probably exists, which may be a collective one."]}, "run_times": ["further relaxations at one charge, in r²SCAN at the searches' cutoff, in our DFT code, 4 runs (141 atoms): 115 to 133 s each on one H100.", "a stretch of the search for hops, in r²SCAN at the searches' cutoff, in our DFT code, 10 runs (141 atoms): 373 to 2,711 s each on one H100.", "searches for saddles and their ends with a learned potential, and not DFT, 10 runs (141 atoms): 551 to 879 s each on one shared H100.", "bands that could complete a lower chain, in r²SCAN at the searches' cutoff, in our DFT code, 2 runs (141 atoms): 55 to 93 s each on one H100.", "single points in r²SCAN, with the search for lower states, in our DFT code, 17 runs (140 to 141 atoms): 96 to 1,264 s each on 8 vCPUs (AMD EPYC 9755, Intel Xeon 6975P-C, Intel Xeon Platinum 8488C).", "single points in r²SCAN, then r²SCAN+rVV10, then PBEsol, with the search for lower states, in our DFT code, 9 runs (141 atoms): 175 to 571 s each on 8 vCPUs (AMD EPYC 9755, Intel Xeon Platinum 8259CL).", "single points in HSE06, then DD-PBE0, with the search for lower states, in our DFT code, 9 runs (141 atoms): 27 to 73 s each on one H100.", "relaxations of the film with the guest taken out, in r²SCAN at the searches' cutoff, in our DFT code, 5 runs (140 atoms): 119 to 687 s each on 4 vCPUs (AMD EPYC, AMD EPYC 9755, Intel Xeon).", "saddles from proposed paths, in r²SCAN at the searches' cutoff, in our DFT code, 3 runs (141 atoms): 188 to 362 s each on one H100."]}